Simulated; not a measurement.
{"formula": "SiC", "space_group": "F-43m", "property": "a dopant's or impurity's charge states, levels and formation energy", "of": {"defect": "Au on C's site"}, "series": ["Guests on C's site in SiC (F-43m)", "Au on C's site in different crystals"], "results": {"r²SCAN": {"method": {"name": "r²SCAN supercell at one k-point, searched from several starting structures in PBEsol, corrected for its size, and set against HSE06's band edges, with the energies of the states that are stable or nearly so from a larger supercell of 144 atoms", "program": "VASP 6.6.1 for the supercells and the alignment of the band edges, and our DFT code for the host's permittivities, gap in HSE06 and competing phases, with our own scripts for the search, the relaxations and the size correction", "known_error": "As it's run here, against 33 measured levels of 4d and 5d metals on a site (21 in Si or Ge), this method was 0.18 eV off on average, or 14% of the gap (35% at worst), and mostly too high, where guessing mid-gap is 26% off. Any that it didn't find in the gap (5) count as at its edge. That passed our mark. The tests of the method as it's run here weren't blind: the calculation, and our rules for which values count, were refined after results on those cases had been seen, though nothing was fitted to them. Formation energies were checked only for 8 interstitial 3d metals in Si, and were 0.43 eV (16%) from measured ones on average, and mostly too low.", "formation_energies": "They are VASP's, all lowered by 0.06 eV, which is our DFT code's difference from it on single points at a charge of +3, each with its own elements. That is because VASP's PAW files here are lighter."}, "values": {"host_band_gap_in_HSE06_eV": 2.23, "stable_charges": [3, 2, 1, 0], "further_charges_may_be_stable": true, "transition_levels": [{"charges": "+3/+2", "above_valence_band_eV": 1.34, "below_conduction_band_eV": 0.88}, {"charges": "+2/+1", "above_valence_band_eV": 1.76, "below_conduction_band_eV": 0.47}, {"charges": "+1/0", "above_valence_band_eV": null, "below_conduction_band_eV": null}], "formation_energy_with_fermi_level_at_valence_band_top_eV": {"+3": 1.44, "+2": 2.79, "+1": 4.54, "0": null, "-1": 9.72}, "formation_energy_with_fermi_level_in_mid_gap_eV": null, "growth_for_these_energies": {"favours_the_defect": "most", "chemical_potentials_from_elements_at_0_K_eV": {"Au": -0.02, "C": -0.59}, "in_equilibrium_with": ["elemental Si", "solid Au₄Si from OQMD"]}, "unpaired_electrons": {"+3": 0, "+2": 1, "+1": 0, "0": 1}, "capture_of_a_carrier": {"charge_before": 2, "captures": "hole", "zero_phonon_line_eV": 1.35, "relaxation_energy_eV": 0.3, "mean_phonon_energy_meV": 72, "huang_rhys_factor": 4.2, "classical_barrier_to_nonradiative_capture_eV": 0.9, "emission_peak_if_radiative_eV": 1.04, "emission_width_at_300_K_eV": 0.37}}, "bader_charges": {"method": "Bader's partition of r²SCAN's density in our DFT code, on VASP's structures and spins, in units of e. They are usually much smaller than formal charges.", "by_the_cell's_charge": {"+3": {"guest": -1.12, "atom_that_it_replaces": -2.89, "nearest_neighbours": [{"element": "Si", "count": 4, "mean_charge": 2.8, "in_the_perfect_crystal": 2.89}]}, "+2": {"guest": -1.37, "atom_that_it_replaces": -2.89, "nearest_neighbours": [{"element": "Si", "count": 4, "mean_charge": 2.76, "in_the_perfect_crystal": 2.89}]}, "+1": {"guest": -1.42, "atom_that_it_replaces": -2.89, "nearest_neighbours": [{"element": "Si", "count": 4, "mean_charge": 2.67, "in_the_perfect_crystal": 2.89}]}}}, "second_code": {"method": "Our DFT code repeated the stable states in r²SCAN as single points on VASP's structures and spins, with its own PAW files and its own energies of the elements. It then searched each for a lower electronic state, with the spin free and the atoms held. The structures, the band edges, any change in a larger supercell and any hydrogen-like estimate are taken from the first calculation, so those aren't checked. For a localised carrier only the closed shell at its structure was repeated, since its energy is taken from that.", "levels_above_valence_band": {"(+3/+2)": {"VASP_eV": 1.34, "dft_eV": 1.36, "difference_as_percent_of_the_gap": 0.9}, "(+2/+1)": {"VASP_eV": 1.76, "dft_eV": 1.77, "difference_as_percent_of_the_gap": 0.6}}, "search_by_charge": {"+3": "It found no state more than 0.05 eV lower.", "+2": "It found no state more than 0.05 eV lower.", "+1": "It found no state more than 0.05 eV lower."}}, "g0w0": {"method": "Our DFT code ran G₀W₀ from r²SCAN, without spin–orbit coupling, on the host's own cell, with a k-mesh of 6×6×6, and on the defect's closed shells, with the supercell's 72 sites and one k-point. A closed shell's quasiparticle gives the level with the atoms held, and our own code corrects that for the cell's size, taking its charge as a point. VASP's energy of the relaxation that follows is added where an electron leaves, and subtracted where one arrives. A level that takes several electrons at once is the mean of its steps. These levels weren't converged in the cell's size or checked against measurements, and a d or f level can depend strongly on the functional from which G₀W₀ starts.", "host's_gap_eV": 2.59, "levels": {"(+3/+2)": {"r²SCAN's_level_as_percent_of_HSE06's_gap": 60, "G₀W₀'s_level_above_its_valence_band_eV": 1.29, "as_percent_of_its_gap": 50, "steps": [{"from_charge": 3, "to_charge": 2, "G₀W₀'s_level_with_the_atoms_held_eV": 1.35, "r²SCAN's_relaxation_energy_eV": 0.23, "change_in_a_larger_supercell_eV": 0.18}]}, "(+2/+1)": {"r²SCAN's_level_as_percent_of_HSE06's_gap": 79, "G₀W₀'s_level_above_its_valence_band_eV": 1.81, "as_percent_of_its_gap": 70, "steps": [{"from_charge": 1, "to_charge": 2, "G₀W₀'s_level_with_the_atoms_held_eV": 1.46, "r²SCAN's_relaxation_energy_eV": 0.21, "change_in_a_larger_supercell_eV": 0.14}]}}}}, "HSE06": {"method": {"name": "HSE06 supercell at one k-point, with the atoms relaxed from where r²SCAN left them after a search in PBEsol, and corrected for its size, with r²SCAN's changes of energy in a larger supercell of 144 atoms", "program": "Our DFT code, after the semilocal runs in VASP 6.6.1, with our own scripts for the search, the relaxations and the size correction", "known_error": "As it's run here, against 33 measured levels of 4d and 5d metals on a site (21 in Si or Ge), this method was 0.12 eV off on average, or 10% of the gap (32% at worst), and mostly too high, where guessing mid-gap is 26% off. Any that it didn't find in the gap (6) count as at its edge. That passed our mark. The tests of the method as it's run here weren't blind: the calculation, and our rules for which values count, were refined after results on those cases had been seen, though nothing was fitted to them."}, "values": {"host_band_gap_eV": 2.23, "stable_charges": [3, 2, 1, 0], "further_charges_may_be_stable": true, "transition_levels": [{"charges": "+3/+2", "above_valence_band_eV": 1.26, "below_conduction_band_eV": 0.96}, {"charges": "+2/+1", "above_valence_band_eV": 1.66, "below_conduction_band_eV": 0.56}, {"charges": "+1/0", "rests_on": "a hydrogen-like model with r²SCAN's band mass", "above_valence_band_eV": 2.19, "below_conduction_band_eV": 0.04, "kind": "shallow donor"}], "capture_of_a_carrier": {"charge_before": 2, "captures": "hole", "zero_phonon_line_eV": 1.26, "relaxation_energy_eV": 0.3, "mean_phonon_energy_meV": 73, "huang_rhys_factor": null, "classical_barrier_to_nonradiative_capture_eV": 0.76, "emission_peak_if_radiative_eV": 0.96, "emission_width_at_300_K_eV": 0.37}}}, "DD-RSH-CAM": {"method": {"name": "DD-RSH-CAM supercell at one k-point, with the atoms relaxed from where r²SCAN left them after a search in PBEsol, and corrected for its size, with r²SCAN's changes of energy in a larger supercell of 144 atoms", "program": "Our DFT code, after the semilocal runs in VASP 6.6.1, with our own scripts for the search, the relaxations and the size correction", "known_error": "As it's run here, against 31 measured levels of 4d and 5d metals on a site (21 in Si or Ge), this method was 0.17 eV off on average, or 13% of the gap (32% at worst), and mostly too high, where guessing mid-gap is 25% off. Any that it didn't find in the gap (6) count as at its edge. That passed our mark. It gave no value for 2 more. The tests of the method as it's run here weren't blind: the calculation, and our rules for which values count, were refined after results on those cases had been seen, though nothing was fitted to them."}, "values": {"host_band_gap_eV": 2.44, "stable_charges": [3, 2, 1, 0], "further_charges_may_be_stable": true, "transition_levels": [{"charges": "+3/+2", "above_valence_band_eV": 1.42, "below_conduction_band_eV": 1.02}, {"charges": "+2/+1", "above_valence_band_eV": 1.79, "below_conduction_band_eV": 0.65}, {"charges": "+1/0", "rests_on": "a hydrogen-like model with r²SCAN's band mass", "above_valence_band_eV": 2.4, "below_conduction_band_eV": 0.04, "kind": "shallow donor"}], "capture_of_a_carrier": {"charge_before": 2, "captures": "hole", "zero_phonon_line_eV": 1.42, "relaxation_energy_eV": 0.27, "mean_phonon_energy_meV": 73, "huang_rhys_factor": null, "classical_barrier_to_nonradiative_capture_eV": 1.27, "emission_peak_if_radiative_eV": 1.16, "emission_width_at_300_K_eV": 0.35}}}}, "explaining_quantities": {"about": "These are for the first supercell, and the charges that came out stable, except those whose energy is only an estimate. Each functional relaxes from the last one's structure, and stops once it's predicted to gain under 8 meV more (16 in r²SCAN, after its first step), so distances may be a few hundredths of an Å off its own minimum, or still the last one's. One k-point can split bonds that should be equal, by as much as 6% for a soft centre in a narrow gap, and so a splitting of that size doesn't show a real distortion. A guest's move off its site may be false too. Orbitals are Kohn–Sham ones at the supercell's one k-point, which misses the band edges, and count from that functional's own valence-band top with no correction for the cell's charge, so they aren't transition levels. The nearest atoms needn't all be bonded.", "host_band_edges_on_r²SCAN's_structure_with_the_mean_potentials_aligned": {"r²SCAN": {"valence_band_top_eV": 0.0, "conduction_band_bottom_eV": 1.72}, "HSE06": {"valence_band_top_eV": -0.49, "conduction_band_bottom_eV": 1.74}}, "host_static_permittivity_in_r²SCAN_principal_values": [9.9, 9.9, 9.9], "r²SCAN": {"moments_and_shares": "within VASP's atomic spheres", "nearest_atoms_of_the_replaced_atom_Å": {"Si": [1.89, 1.89, 1.89, 1.89]}, "by_charge": {"+3": {"no_atom_moved_in_this_functional": true, "nearest_atoms_Å": {"Si": [2.3, 2.3, 2.3, 2.31]}, "guest_off_its_site_Å": 0.01, "largest_move_of_a_host_atom_Å": 0.42, "the_cell's_moment_μB": 0, "highest_filled_orbital": {"eV": -0.4, "percent_on_the_guest": 1}, "lowest_empty_orbital": {"eV": 1.66, "percent_on_the_guest": 24}}, "+2": {"nearest_atoms_Å": {"Si": [2.27, 2.27, 2.29, 2.29]}, "largest_move_of_a_host_atom_Å": 0.47, "the_cell's_moment_μB": 1, "moment_on_the_guest_μB": 0.11, "highest_filled_orbital": {"eV": 1.34, "percent_on_the_guest": 27}, "lowest_empty_orbital": {"eV": 1.76, "percent_on_the_guest": 24}}, "+1": {"nearest_atoms_Å": {"Si": [2.28, 2.29, 2.3, 2.31]}, "largest_move_of_a_host_atom_Å": 0.67, "the_cell's_moment_μB": 0, "highest_filled_orbital": {"eV": 1.45, "percent_on_the_guest": 18}, "lowest_empty_orbital": {"eV": 2.2, "percent_on_the_guest": 32}}, "0": {"is_settled": false, "nearest_atoms_Å": {"Si": [2.27, 2.27, 2.27, 2.29]}, "guest_off_its_site_Å": 0.2, "largest_move_of_a_host_atom_Å": 0.58, "percent_of_the_trapped_carrier_on_the_guest": 34}}}, "HSE06": {"moments_and_shares": "Hirshfeld's and Voronoi's, in our DFT code", "nearest_atoms_of_the_replaced_atom_Å": {"Si": [1.89, 1.89, 1.89, 1.89]}, "by_charge": {"+3": {"nearest_atoms_Å": {"Si": [2.32, 2.32, 2.32, 2.32]}, "guest_off_its_site_Å": 0.01, "largest_move_of_a_host_atom_Å": 0.44, "the_cell's_moment_μB": 0, "highest_filled_orbital": {"eV": -0.4, "percent_on_the_guest": 1}, "lowest_empty_orbital": {"eV": 2.23, "percent_on_the_guest": 10}}, "+2": {"nearest_atoms_Å": {"Si": [2.29, 2.29, 2.31, 2.31]}, "largest_move_of_a_host_atom_Å": 0.49, "the_cell's_moment_μB": 1, "moment_on_the_guest_μB": 0.15, "highest_filled_orbital": {"eV": 1.58, "percent_on_the_guest": 14}, "lowest_empty_orbital": {"eV": 2.3, "percent_on_the_guest": 10}}, "+1": {"nearest_atoms_Å": {"Si": [2.29, 2.3, 2.31, 2.32]}, "largest_move_of_a_host_atom_Å": 0.69, "the_cell's_moment_μB": 0, "highest_filled_orbital": {"eV": 1.7, "percent_on_the_guest": 10}, "lowest_empty_orbital": {"eV": 2.81, "percent_on_the_guest": 14}}}}, "DD-RSH-CAM": {"moments_and_shares": "Hirshfeld's and Voronoi's, in our DFT code", "nearest_atoms_of_the_replaced_atom_Å": {"Si": [1.89, 1.89, 1.89, 1.89]}, "by_charge": {"+3": {"nearest_atoms_Å": {"Si": [2.32, 2.32, 2.32, 2.32]}, "guest_off_its_site_Å": 0.01, "largest_move_of_a_host_atom_Å": 0.44, "the_cell's_moment_μB": 0, "highest_filled_orbital": {"eV": -0.41, "percent_on_the_guest": 1}, "lowest_empty_orbital": {"eV": 2.51, "percent_on_the_guest": 9}}, "+2": {"nearest_atoms_Å": {"Si": [2.3, 2.3, 2.31, 2.32]}, "largest_move_of_a_host_atom_Å": 0.5, "the_cell's_moment_μB": 1, "moment_on_the_guest_μB": 0.13, "highest_filled_orbital": {"eV": 1.62, "percent_on_the_guest": 12}, "lowest_empty_orbital": {"eV": 2.58, "percent_on_the_guest": 9}}, "+1": {"nearest_atoms_Å": {"Si": [2.3, 2.32, 2.32, 2.33]}, "largest_move_of_a_host_atom_Å": 0.7, "the_cell's_moment_μB": 0, "highest_filled_orbital": {"eV": 1.69, "percent_on_the_guest": 8}, "lowest_empty_orbital": {"eV": 3.09, "percent_on_the_guest": 12}}}}}, "structure": {"host": {"relaxed_in": "r²SCAN", "relaxed_by": "our DFT code", "cell": {"a": 4.357}, "sites": [["Si", "4a", 0, 0, 0], ["C", "4c", 0.25, 0.25, 0.25]], "starting_structure": "a measured one from the Crystallography Open Database"}, "defect_in_r²SCAN": {"supercell_vectors_Å": [[0.0, -4.357, 8.713], [8.713, 0.0, 4.357], [-4.357, 8.713, 0.0]], "the_16_nearest_atoms_from_the_guest_by_charge_Å": {"+3": [["Si", -1.33, -1.32, -1.34], ["Si", -1.32, 1.34, 1.33], ["Si", 1.34, -1.32, 1.33], ["Si", 1.33, 1.33, -1.33], ["C", -2.2, -2.2, 0.01], ["C", -2.2, 0.0, 2.21], ["C", -0.01, -2.2, 2.21], ["C", 0.01, -2.21, -2.21], ["C", 0.02, 2.22, 2.21], ["C", 2.22, -2.21, -0.02], ["C", 2.21, 0.0, -2.21], ["C", -2.21, 0.02, -2.22], ["C", -2.2, 2.22, -0.01], ["C", 2.22, 0.02, 2.21], ["C", 2.22, 2.21, 0.01], ["C", -0.01, 2.22, -2.22]], "+2": [["Si", 1.38, 1.18, -1.37], ["Si", -1.37, 1.21, 1.36], ["Si", -1.27, -1.4, -1.29], ["Si", 1.3, -1.41, 1.26], ["C", 0.03, 2.09, 2.2], ["C", -2.21, 2.1, -0.02], ["C", 0.01, 2.08, -2.23], ["C", 2.24, 2.08, -0.01], ["C", 2.22, -0.12, 2.18], ["C", -2.19, -0.12, -2.22], ["C", -2.24, -0.14, 2.24], ["C", 0.0, -2.32, 2.19], ["C", -2.2, -2.32, -0.01], ["C", 2.26, -0.14, -2.26], ["C", 0.01, -2.33, -2.21], ["C", 2.23, -2.34, -0.03]], "+1": [["Si", 1.44, 1.03, -1.44], ["Si", 1.37, -1.47, 1.11], ["Si", -1.14, -1.46, -1.36], ["Si", -1.4, 1.23, 1.37], ["C", 0.14, 2.0, 2.1], ["C", -2.14, 2.02, -0.16], ["C", 2.33, 1.99, -0.12], ["C", 0.1, 1.99, -2.34], ["C", -2.18, -0.26, 2.16], ["C", 2.31, -0.21, 2.07], ["C", -2.1, -0.21, -2.32], ["C", 0.1, -2.41, 2.07], ["C", -2.11, -2.41, -0.12], ["C", 0.1, -2.41, -2.31], ["C", 2.36, -0.24, -2.38], ["C", 2.31, -2.43, -0.14]], "0, not settled": [["Si", 1.36, -1.41, 1.15], ["Si", 1.32, 1.11, -1.47], ["Si", -1.19, -1.32, -1.42], ["Si", -1.41, 1.28, 1.28], ["C", 0.09, 2.1, 2.07], ["C", 2.25, 2.06, -0.15], ["C", -2.21, 2.13, -0.18], ["C", -2.22, -0.16, 2.13], ["C", 2.31, -0.12, 2.1], ["C", 0.05, -2.35, 2.09], ["C", -2.15, -2.3, -0.15], ["C", 0.04, 2.1, -2.39], ["C", -2.19, -0.11, -2.39], ["C", 2.28, -2.36, -0.16], ["C", 0.04, -2.32, -2.35], ["C", 2.29, -0.14, -2.4]]}}}, "notes": {"on all the methods": ["Charges from +3 to −3 were calculated, in a supercell of 72 atoms whose images lie 9.7 Å apart. There, at one mean-value k-point, away from Γ, VASP relaxed 42 defect structures with PBEsol, and then, with r²SCAN, the best at each charge that the defect held. A relaxation stops, often at its first step in the second functional, once it is predicted to gain under 4 meV more in the first or 8 meV in the second (16 after its first step), and that gain is counted. One that runs out of steps may have up to 50 meV left. The size correction (after Kumagai and Oba) uses a static permittivity of 9.9. Of the structures in PBEsol, 16 began from random distortions, at charges of +3, +2, +1 and 0. Where PBEsol left other forms near the best there, the lowest few were relaxed in r²SCAN too. That stage found no clearly lower state that is counted.", "No charge more positive than +3 was calculated, though it may reach one, so a level may be missing, and the formation energy too high.", "Only the nearest neighbours are listed, so longer bonds may be left out.", "Every value leaves out spin–orbit coupling, which in r²SCAN hardly changes the host's gap. It is strong in the 5d shell of Au, so any level or spin that involves that shell is less sure.", "The host was relaxed with its symmetry kept. On a coarser k-mesh that both codes took, VASP's gap with the supercell's PAW files differs from our DFT code's in HSE06 by +0.004 eV (+0.2%), and in DD-RSH-CAM by +0.025 eV (+1.0%).", "DD-RSH-CAM's share of exact exchange comes from the electronic permittivity in r²SCAN, and wasn't made self-consistent. Fitted to the screening in the random-phase approximation on r²SCAN's bands, its inverse range is 1.45 Å⁻¹.", "The search can still miss a lower structure. In 91 settled defects of a random sample, twelve further random starting structures at each charge that they held lowered the least energy at some Fermi level by over 0.1 eV in 11, in r²SCAN's first supercell. The median of those falls was 0.4 eV (17% of the gap), and the largest 1.9 eV. Counting unstable charges too, 27 of 424 states fell by over 0.1 eV. This record's values include no such further random structures.", "To scale any error here, 0.1 eV is 4.5% of this crystal's gap in HSE06. The tests and other runs of ours that the methods' notes cite mostly used earlier builds of the programs."], "on r²SCAN": ["Aligned by the mean electrostatic potential, HSE06's valence-band top lies 0.49 eV below r²SCAN's, and its conduction-band bottom 0.01 eV above r²SCAN's, whose gap is 1.72 eV with the supercell's settings. Unless it is said below, a deep level stays put while those edges move, so its depth changes by that edge's shift.", "With r²SCAN, VASP also relaxed the states that are stable or nearly so in a larger supercell, of 144 atoms whose images lie 12.7 Å apart, and corrected them likewise. That changed their energies by −0.19 eV at +3, −0.01 eV at +2, +0.13 eV at +1, +0.11 eV at 0 and +0.13 eV at 0 with the electron trapped. The results include those changes, while the structures and the relaxation that follows a capture are the first cell's. Any other charge takes the change of the nearest one that was repeated without a trapped carrier. Counting from the valence-band top, the first cell alone gave (+3/+2) at 1.16 eV; (+2/+1) at 1.62 eV; (+1/0) at 2.07 eV. Not all of that is settled. A still larger cell might move (+3/+2), (+2/+1) and the formation energy by up to as much again, either way.", "It isn't known whether the defect can turn negative.", "At a charge of +1, it has 4 Si at 2.29 Å, where C had 4 Si at 1.89 Å, and lies 0.3 Å off the site. At a charge of +2, with one unpaired electron and 58% of the atoms' spin on one Au and two Si, it has 4 Si at 2.28 Å, where C had 4 Si at 1.89 Å. At a charge of +3, it has 4 Si at 2.30 Å, where C had 4 Si at 1.89 Å. At a charge of 0 the defect has the localised electron. 34% of its orbital is on one Au, with 16% on one Si nearby. The Au's 4 bonds to Si, of 2.29 Å, shorten by 0.02 Å.", "At a charge of +2 the defect can capture a hole from the valence-band top, which frees 1.35 eV. The atoms then move, by 2.0 amu^½ Å in mass-weighted distance, and give 0.30 eV to phonons, so the emission peaks at 1.04 eV. Of that relaxation, 0.12 eV is the correction for the cell's size, mostly for the ions' polarisation beyond it. The motion and its forces are only those within the cell. By the forces that set off that motion, the phonons' mean energy is 72 meV, and so the Huang–Rhys factor is 4.2. That makes the band 0.35 eV wide at half its height in the cold, and 0.37 eV at 300 K. The two states' parabolas cross 0.90 eV up, which is the classical barrier to capture without light. Any error in HSE06's gap passes into these energies. Stiff modes rule the phonons' mean energy, so the Huang–Rhys factor is a lower bound. This isn't the light of a transition within Au's own d or f shells, which wasn't calculated. In our tests of an earlier version of this method in GaN, emission peaks were 0.15 to 0.9 eV too low, or 4 to 26% of its gap.", "Where Au has a partly filled d or f shell, its levels are less sure, since r²SCAN misplaces such a shell.", "At a charge of 0 the electron is loosely trapped. In our tests such ones came out up to 1.1 eV deeper than in HSE06, so that charge's energy and levels aren't settled.", "These numbers aren't settled, and are only for information. With the Fermi level at the valence-band top, the formation energy came out at 6.61 eV at a charge of 0. A localised carrier's energy is from an orbital of the distorted cell without it, and moves with its band edge from r²SCAN to HSE06. Counted from the valence-band top, the runs put the level (+1/0) at 2.07 eV. In mid-gap the formation energy came out at 4.78 eV.", "The supercell's shape and volume were held, and the strain around this Au reaches its images, so the formation energies may be too high or too low.", "The size correction reaches 2.4 eV in the first supercell, so the energy at a charge of +3 is less sure.", "The chemical potentials rest on energies at 0 K in r²SCAN, by our DFT code, of the elements, the host and any competing phases, each relaxed within its symmetry and searched for lower magnetic states in small cells. Those phases were picked from lists of known and predicted crystals by earlier calculations and learned potentials' estimates, so one may have been missed. Unmeasured cells that seem to be only the host with a little of the guest weren't counted.", "The potentials depend on a compound of which our lists have no measured structure. If it isn't really so stable, the defect would usually cost less."], "on HSE06": ["Our DFT code then relaxed the perfect cell and ten of the defect's structures in HSE06, on the same lattice. The perfect cell's atoms hardly moved. The valence-band top is the perfect cell's highest level, moved by HSE06's step from its k-point to the true top, and the gap of 2.2 eV is HSE06's by our DFT code.", "At each structure's end our DFT code searched for a lower electronic state, with the net spin free. The atoms were held in that search, so it can miss a state that is lower only once they have moved. For the states that count it found none more than 0.03 eV lower.", "With r²SCAN, VASP also relaxed the states that are stable or nearly so in a larger supercell, of 144 atoms whose images lie 12.7 Å apart, and corrected them likewise. That changed their energies by −0.19 eV at +3, −0.01 eV at +2, +0.13 eV at +1 and +0.13 eV at 0. HSE06 wasn't run in that cell, and its energies at those charges are given the same changes. A still larger cell might move a level by up to as much again, either way. Any other charge takes the change of the nearest one that was repeated without a trapped carrier. Where its own electron is spread and not trapped, that state takes the change of the one without it.", "As the Fermi level rises through the gap, the defect's charge goes from +3 to +2, then +1, then 0. (+3/+2) lies 1.26 eV above the valence-band top and 0.96 eV below the conduction-band bottom. (+2/+1) lies 1.66 eV above the valence-band top and 0.56 eV below the conduction-band bottom. (+1/0) is shallow: no deeper state of its electron was found, and a hydrogen-like model with a calculated band mass of 0.29 free-electron masses binds it by roughly 0.041 eV. No negative state was found to be stable in the gap (but no starting structure put a second electron into the first one's distortion).", "Counting from the valence-band top, the study from r²SCAN's energies, in the same gap, has (+3/+2) at 1.35 eV; (+2/+1) at 1.76 eV; (+1/0) at 2.07 eV. That study's energy at a charge of 0 isn't plain r²SCAN's, whose self-interaction tends to spread a carrier. The trapped electron's energy is taken from its orbital, as calculated in the same structure without that carrier. Not all of that study's levels are settled.", "At a charge of +1, it has 4 Si at 2.29 to 2.32 Å, where C had 4 Si at 1.89 Å, and lies 0.3 Å off the site. At a charge of +2, with one unpaired electron and 39% of the atoms' spin on one Au and two Si, it has 4 Si at 2.29 to 2.31 Å, where C had 4 Si at 1.89 Å. At a charge of +3, it has 4 Si at 2.32 Å, where C had 4 Si at 1.89 Å.", "The defect's own relaxation in HSE06 gained 0.01 eV at +3, 0.01 eV at +2, 0.02 eV at +1, 0.01 eV at 0 and 0.03 eV at −1.", "At a charge of +2 the defect can capture a hole from the valence-band top, which frees 1.26 eV. The atoms then move, by 2.1 amu^½ Å in mass-weighted distance, and give 0.30 eV to phonons, so the emission peaks at 0.96 eV. Of that relaxation, 0.12 eV is the correction for the cell's size, mostly for the ions' polarisation beyond it. The motion and its forces are only those within the cell. By the forces that set off that motion, the phonons' mean energy is 73 meV. That makes the band 0.35 eV wide at half its height in the cold, and 0.37 eV at 300 K. The two states' parabolas cross 0.76 eV up, which is the classical barrier to capture without light. Any error in HSE06's gap passes into these energies. Stiff modes rule the phonons' mean energy, and far softer ones the atoms' motion, so that Huang–Rhys factor can't be trusted. This isn't the light of a transition within Au's own d or f shells, which wasn't calculated. This hybrid's light, as it's calculated here, wasn't checked against measurement.", "Where Au has a partly filled d or f shell, its levels are less sure, since its starting structures and spins come from semilocal functionals, and a hybrid too can misplace such a shell.", "These further numbers aren't settled. States at a charge of −2 and −3 aren't counted, since a carrier is held only weakly or loosely, and a distortion that wasn't calculated might trap it. If they are counted, then by HSE06's own states, at +3, +2, +1, 0, −1, −2 and −3, the uncounted state at a charge of −3 misses being stable by 3.00 eV, and the uncounted state at a charge of −2 misses being stable by 1.54 eV. The energy of so spread an electron depends on the cell. At its one k-point, the perfect crystal's lowest empty level lies 0.73 eV above the conduction-band bottom, and the electron gains up to 0.18 eV by exchange with itself.", "A shallow level's depth isn't the hybrid's own, since the model takes the mass and permittivity that the study in r²SCAN used."], "on DD-RSH-CAM": ["Our DFT code then relaxed the perfect cell and ten of the defect's structures in DD-RSH-CAM, on the same lattice. The perfect cell's atoms hardly moved. The valence-band top is the perfect cell's highest level, moved by DD-RSH-CAM's step from its k-point to the true top, and the gap of 2.4 eV is DD-RSH-CAM's by our DFT code. DD-RSH-CAM's share of exact exchange falls from 100% at short range to 15% at long range, which is the inverse of the crystal's electronic permittivity, and is half way between at 0.3 Å.", "At each structure's end our DFT code searched for a lower electronic state, with the net spin free. The atoms were held in that search, so it can miss a state that is lower only once they have moved. For the states that count it found none more than 0.03 eV lower.", "With r²SCAN, VASP also relaxed the states that are stable or nearly so in a larger supercell, of 144 atoms whose images lie 12.7 Å apart, and corrected them likewise. That changed their energies by −0.19 eV at +3, −0.01 eV at +2, +0.13 eV at +1 and +0.13 eV at 0. DD-RSH-CAM wasn't run in that cell, and its energies at those charges are given the same changes. A still larger cell might move a level by up to as much again, either way. Any other charge takes the change of the nearest one that was repeated without a trapped carrier. Where its own electron is spread and not trapped, that state takes the change of the one without it.", "As the Fermi level rises through the gap, the defect's charge goes from +3 to +2, then +1, then 0. (+3/+2) lies 1.42 eV above the valence-band top and 1.02 eV below the conduction-band bottom. (+2/+1) lies 1.79 eV above the valence-band top and 0.65 eV below the conduction-band bottom. (+1/0) is shallow: no deeper state of its electron was found, and a hydrogen-like model with a calculated band mass of 0.29 free-electron masses binds it by roughly 0.041 eV. No negative state was found to be stable in the gap (but no starting structure put a second electron into the first one's distortion).", "Counting from the valence-band top, the study from r²SCAN's energies, in HSE06's gap of 2.2 eV, has (+3/+2) at 1.35 eV; (+2/+1) at 1.76 eV; (+1/0) at 2.07 eV. That puts (+3/+2) 0.88 eV, (+2/+1) 0.47 eV and (+1/0) 0.16 eV below HSE06's conduction-band bottom. That study's energy at a charge of 0 isn't plain r²SCAN's, whose self-interaction tends to spread a carrier. The trapped electron's energy is taken from its orbital, as calculated in the same structure without that carrier. Not all of that study's levels are settled.", "At a charge of +1, it has 4 Si at 2.32 Å, where C had 4 Si at 1.89 Å, and lies 0.3 Å off the site, and one Si atom has moved 0.7 Å away from the defect's site. At a charge of +2, with one unpaired electron and 36% of the atoms' spin on one Au and two Si, it has 4 Si at 2.31 Å, where C had 4 Si at 1.89 Å. At a charge of +3, it has 4 Si at 2.32 Å, where C had 4 Si at 1.89 Å.", "The defect's own relaxation in DD-RSH-CAM gained 0.01 eV at +3, 0.02 eV at +2, 0.03 eV at +1, 0.01 eV at 0 and 0.03 eV at −1.", "At a charge of +2 the defect can capture a hole from the valence-band top, which frees 1.42 eV. The atoms then move, by 2.0 amu^½ Å in mass-weighted distance, and give 0.27 eV to phonons, so the emission peaks at 1.16 eV. Of that relaxation, 0.11 eV is the correction for the cell's size, mostly for the ions' polarisation beyond it. The motion and its forces are only those within the cell. By the forces that set off that motion, the phonons' mean energy is 73 meV. That makes the band 0.33 eV wide at half its height in the cold, and 0.35 eV at 300 K. The two states' parabolas cross 1.3 eV up, which is the classical barrier to capture without light. Any error in DD-RSH-CAM's gap passes into these energies. Stiff modes rule the phonons' mean energy, and far softer ones the atoms' motion, so that Huang–Rhys factor can't be trusted. This isn't the light of a transition within Au's own d or f shells, which wasn't calculated. This hybrid's light, as it's calculated here, wasn't checked against measurement.", "Where Au has a partly filled d or f shell, its levels are less sure, since its starting structures and spins come from semilocal functionals, and a hybrid too can misplace such a shell.", "These further numbers aren't settled. States at a charge of −2 and −3 aren't counted, since a carrier is held only weakly or loosely, and a distortion that wasn't calculated might trap it. If they are counted, then by DD-RSH-CAM's own states, at +3, +2, +1, 0, −1, −2 and −3, the uncounted state at a charge of −3 misses being stable by 2.73 eV, and the uncounted state at a charge of −2 misses being stable by 1.37 eV. The energy of so spread an electron depends on the cell. At its one k-point, the perfect crystal's lowest empty level lies 0.74 eV above the conduction-band bottom, and the electron gains up to 0.31 eV by exchange with itself.", "A shallow level's depth isn't the hybrid's own, since the model takes the mass and permittivity that the study in r²SCAN used."]}, "run_times": ["HSE06 single point, with a search for lower states, in our DFT code (72 atoms): 85 s on 8 vCPUs (AMD EPYC).", "HSE06 relaxation, with a search for lower states, in our DFT code (72 atoms): 34 s on 8 vCPUs (AMD EPYC).", "HSE06 band edges of the host in our DFT code (2 atoms): 5 s on 16 vCPUs (AMD EPYC).", "HSE06 relaxation, with a search for lower states, in our DFT code, 10 runs (72 atoms): 12 to 37 s each on one H200.", "DD-RSH-CAM single point, with a search for lower states, in our DFT code (72 atoms): 107 s on 8 vCPUs (AMD EPYC).", "DD-RSH-CAM relaxation, with a search for lower states, in our DFT code (72 atoms): 48 s on 8 vCPUs (AMD EPYC).", "DD-RSH-CAM band edges of the host in our DFT code (2 atoms): 7 s on 16 vCPUs (AMD EPYC).", "DD-RSH-CAM relaxation, with a search for lower states, in our DFT code, 10 runs (72 atoms): 20 to 52 s each on one H200.", "HSE06 single point, with a search for lower states, in our DFT code (72 atoms): 12 s on one H200.", "DD-RSH-CAM single point, with a search for lower states, in our DFT code (72 atoms): 21 s on one H200.", "HSE06 single point of a reference in our DFT code, 2 runs (1 to 4 atoms): 13 to 16 s each on 8 vCPUs (AMD EPYC).", "r²SCAN single point, with a search for lower states, in our DFT code, 5 runs (72 atoms): 24 to 82 s each on 8 vCPUs (AMD EPYC, Intel Xeon).", "r²SCAN single point of a reference in our DFT code, 2 runs (1 to 4 atoms): 3 to 4 s each on 8 vCPUs (AMD EPYC).", "G₀W₀ of the host in our DFT code (2 atoms): 6 s on 16 vCPUs (AMD EPYC).", "G₀W₀ of a doped supercell in our DFT code, 2 runs (72 atoms): 32 to 36 s each on 16 vCPUs (Intel Xeon)."]}